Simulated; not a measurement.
{"formula": "Li2PuZr2Se6", "space_group": "C2/m", "property": "orbital make-up of the electronic states", "method": {"name": "r²SCAN, with Löwdin's projections of the states", "program": "our DFT code", "known_error": "In our tests on 61 crystals, our DFT code and VASP agreed within 0.05 eV on a centre and 1 point on a share nine times in ten, but another choice of orbitals often changes a share by 10 to 60% of itself, and typically moves a centre by 0.1 eV, or by 0.3 for an early metal's d and 0.7 for a metal's p."}, "notes": ["Our DFT code projects the states on free atoms' orbitals, made orthogonal by Löwdin's method, and our own script averages over energy, so counts and shares are approximate.", "A shell's centre is the mean energy of the middle 80% of its filled states, over all its element's atoms, and its marks are the means around their 10% and 90% points. Its count includes its share of the bonds, so a formally empty shell has one too.", "Energies are from the Fermi level, and states are counted down to −12 eV, or −17 for Pu 6d, Zr 4d and Se 4p. A shell may have gaps between its marks, so its centre is a mean and needn't be a level. Weight in a distant band can pull a mark far out, and the centre too.", "In reality the 5f states of Pu are much changed by spin–orbit coupling and by correlation, which are left out, so their figures are only a rough guide.", "Densities of states are of both spins, and are converged to about 5%, except beside narrow peaks and in dips. Those at the Fermi level are averaged over about 0.1 eV, so beside a steep edge they take in its tail.", "The rest of the states lies in shells that aren't named, such as most elements' outer s, or in no orbital, as between the atoms. Most metals' empty p shells aren't projected on, so their neighbours' counts and shares take in part of that weight.", "The d shell of Pu is wide enough to take in part of the neighbours' states, so its weight in the filled states and at the Fermi level can be too high.", "These states are calculated without spin–orbit coupling, which would split Se 4p.", "The remaining notes are on the crystal's structure and ground state.", "A partly filled 5f shell has several states in r²SCAN, and a calculation can end in one that is up to 0.1 eV per atom above the lowest, with another gap and another ranking of the magnetic orders. In our tests, r²SCAN's volumes for metals with moments on plutonium ran from 6% too small to 10% too large.", "The ground state's moments on plutonium are the spins alone, without the orbital moments that spin–orbit coupling brings. The real moments on plutonium, and their order, may be quite different, and in many such metals they vanish.", "DFT can miss strong correlation in the 5f bands of plutonium, so the real states at the Fermi level may be quite different.", "r²SCAN can give a metal moments that are too large, or that the real one lacks, and can choose the wrong order."], "values": {"filled_shells": {"Pu 6d": {"electrons_per_atom": 2.1, "centre_eV": null, "lower_mark_eV": null, "upper_mark_eV": -2.3}, "Pu 5f": {"electrons_per_atom": 5.4, "centre_eV": -0.92, "lower_mark_eV": -2.3, "upper_mark_eV": -0.4}, "Zr 4d": {"electrons_per_atom": 2.7, "centre_eV": null, "lower_mark_eV": null, "upper_mark_eV": -1.1}, "Se 4p": {"electrons_per_atom": 4.7, "centre_eV": -3.62, "lower_mark_eV": -5.0, "upper_mark_eV": -2.3}}, "states_at_the_fermi_level_per_eV_per_atom": 0.35, "mean_states_per_eV_per_atom_in_ranges_from_the_fermi_level": {"−1.5 to 0 eV": 0.36, "−0.3 to 0 eV": 0.3, "0 to 0.3 eV": 0.36, "0 to 1.5 eV": 0.7}, "shares_at_the_fermi_level_percent": {"Pu 5f": 42, "Zr 4d": 39, "Se 4p": 9, "Pu 6d": 6, "the rest": 4}, "states_at_the_fermi_level_per_eV_per_atom_of_its_element": {"Pu 6d": 0.23, "Pu 5f": 1.63, "Zr 4d": 0.76, "Se 4p": 0.055}}, "structure": {"cell": {"a": 6.763, "b": 11.954, "c": 6.879, "beta": 109.64}, "sites": [["Li", "4g", 0, 0.1648, 0], ["Pu", "2c", 0, 0, 0.5], ["Zr", "4h", 0, 0.335, 0.5], ["Se", "4i", 0.2692, 0, 0.2511], ["Se", "8j", 0.2449, 0.3213, 0.2549]], "relaxed_in": "r²SCAN", "starting_structure": "a calculated one from the Alexandria database"}, "ground_state": {"method": "r²SCAN", "program": "our DFT code", "energy_above_hull_meV_per_atom": 37, "magnetic_order": "antiferromagnetic"}, "notes_on_the_results": {"notes": ["Part of Pu 6d lies far down, among the s bands, which pull its lower mark down to −13.8 eV, and can pull its centre too, which comes out at −5.61 eV, so neither is given as a value.", "Part of Zr 4d lies far down, among the s bands, which pull its lower mark down to −9.2 eV, and can pull its centre too, which comes out at −3.88 eV, so neither is given as a value.", "Within 1.5 eV of the Fermi level the density of states, per eV and atom and averaged over about 0.1 eV, is highest (1.01) at +0.50 eV. Within 1.5 eV of the Fermi level it is lowest (0.062) at −0.30 eV."]}, "run_times": {"this_property": ["Our DFT code, r²SCAN single point with density of states (22 atoms, 108 k-points, 605-point k-mesh for the density of states, spin-polarised): 4.5 min on 16 vCPUs (Intel Xeon)."]}}